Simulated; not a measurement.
{"film": "amorphous InGaZnO₄ (cooled at 3 K/ps)", "defect": "one added H", "method": "Plane-wave PAW DFT in VASP 6.6.1, with the potentials In_d, Ga_d_GW, Zn, O and H, at 450 eV, in a periodic amorphous cell of about 72 metal atoms, made self-consistent at the one k-point (¼, ¼, ¼). Each run begins with a rough one in PBEsol, which in a charged cell gives a BRMIX warning, as it starts from neutral atoms. Every run is a single point at a structure that r²SCAN relaxed in our DFT code, in a cell that a learned potential had quenched. A defect's structure is a minimum from a search about one site. It needn't be the lowest there, nor its charge the stable one. The cell has one defect for about 100 O, and a uniform background cancels any charge. Its O are matched to the perfect film's by the least movement, which also names any vacant site, and a distance from the defect is from the nearest of that site and its H. r²SCAN and LAK are meta-GGAs, and HSE06 is a screened hybrid. A shift is a core electron's binding energy, as XPS sees it, less its element's mean in the perfect cell. An initial-state shift has no hole, and is that of the depth of r²SCAN's 1s level, for the metals too. A shift with the hole comes from the cost in total energy of taking an electron from one atom's O 1s, In 3d, Ga 2p or Zn 2p shell and out of the cell, while the valence electrons relax, without spin, and the atoms and the other core electrons are held. That cost less the 1s level's depth is set against its mean over eight O, or two atoms of that metal, drawn at random from the perfect cell, and the difference is added to the initial-state shift. A defect's cell is aligned with the perfect one on the levels of the half of the atoms that lie furthest from the defect. The atoms described are any hydroxyl's O, the nearest metal to any H on metal and, where electrons are trapped, the nearby metal or pair of metals whose spheres gain most s electrons in r²SCAN. Beside an H, those must also match the metals that hold the electrons in our DFT code. If that leaves no O or no metal, the most changed one is added, which is that within 4 Å whose 1s level the defect moves most, up or down. In, Ga and Zn count as bonded to O within 2.65, 2.35 and 2.5 Å, and to H within 2.45, 2.2 and 2.25, and H to O within 1.3.", "film's_making": "The film is modelled by 8 cubic, periodic and stoichiometric cells of 168 atoms, with no surface and no hydrogen of their own. A learned potential cooled each from a melt, at 3 K/ps from 1,900 to 700 K, at no pressure. r²SCAN relaxed the cells to zero pressure, though a cube keeps a shear stress of about 1 GPa, and aged them: it put a vacancy (neutral, and +2) or a proton at each O, or a hydride beside each metal atom, relaxed, undid that and relaxed again, and kept any form that was over 0.04 eV lower with no O–O or metal–metal bond. A wider search can still find lower ones. A sputtered or ALD film isn't made so, and its structure may differ.", "known_errors": "An initial-state shift can have the wrong sign beside a defect: in our first 450 or so defects, r²SCAN's hole added 0.4 to 1.0 eV at a hydroxyl, and took 0.3 to 1.0 eV from a metal with trapped electrons, 0.2 ± 0.1 from a hydride's metal and 0.1 ± 0.2 from an O beside a vacancy. Beside a charged defect that was alone, with no free carriers, the shifts would be roughly 0.2 eV higher for each positive charge and lower for each negative one, which can be 100% of them, and that isn't added. The few drawn atoms leave the zero of the shifts with a hole unsure by about 0.04 eV, or 8% of a shift of 0.5 eV. In five defects' cells, a cutoff of 600 eV or four k-points moved r²SCAN's shifts by at most 0.01 eV, or 2% of their mean size. Between gases, such shifts were within about 5% of those of PySCF with all electrons, though each metal had only two or three gases. No larger cell was tried, and no second code has repeated a film.", "lab_check": "Against hydroxyls' measured O 1s shifts in eight crystalline hydroxides and oxyhydroxides, r²SCAN's were 14% (0.16 eV) off on average, mostly too small, which passes our bar of 25%. LAK's and HSE06's were 12% off. In amorphous InGaZnO₄, ZnGa₂O₄ and ZnAl₂O₄, seven separations of O 1s from a metal's line, less the same in that metal's own oxide, were 92% (0.23 eV) off in r²SCAN, which misses that bar, though the sources themselves scatter by 0.1 to 0.3 eV. The shifts of metal–metal bonds in GaSe and InSe had the right sign and were 33% too small, but are too few for a test. No shift at a vacancy or a hydride was checked.", "series": "XPS shifts: added H atoms in amorphous InGaZnO₄ (cooled at 3 K/ps)", "cell": {"name": "cell 6, site 148", "atoms_with_no_defect": "In24 Ga24 Zn24 O96", "side_Å": 12.9, "film's_density_g/cm³": 5.88}, "charge": "−1", "hydrogen_is": "H on metal", "atoms_within_4_Å_of_the_defect_or_described_below,_by_their_numbers_in_this_cell,_xyz_in_Å": "H 168: 0.00 0.00 0.00; In 3: 1.36 -0.33 1.10; Zn 56: -2.30 0.44 -0.81; O 127: -2.22 0.13 1.11; O 140: 1.21 -1.22 -1.82; O 116: 1.83 1.77 0.91; O 118: 0.05 -1.28 2.56; Ga 27: -1.68 -1.42 1.93; O 108: -1.54 -2.53 0.41; In 13: -0.70 -2.26 -2.00; Ga 34: 1.65 0.40 -2.60; O 148: -2.00 -0.69 -2.33; O 82: 1.98 -2.41 0.77; Ga 33: 0.49 2.68 1.74; O 100: -1.00 3.00 0.76; O 154: 0.55 1.86 -2.71; O 139: 3.06 0.90 -1.48; In 16: -0.44 3.25 -1.30; O 147: -2.17 2.20 -1.81; O 99: 0.26 1.71 3.33; Ga 32: 2.40 -2.66 -1.16; In 11: 0.29 -3.68 0.88; Ga 44: 2.80 2.51 -0.57; O 120: 2.94 -0.53 2.51; O 86: 0.61 -3.73 -1.22", "about_this_form": ["This form came from a search for H on metal, which usually isn't the lowest at this charge: in r²SCAN a hydroxyl beside a metal–metal bond is often lower.", "The film doesn't go back once this defect is undone, so its changes include a lasting rearrangement."], "atoms": [{"line": "O 1s of atom 140", "is": "the most changed O within 4 Å", "neighbours_(and_how_many_O_each_metal_has)": "Ga at 1.86 Å (4 O), Ga at 1.98 Å (6 O), In at 2.19 Å (6 O)", "from_the_defect_Å": 2.5, "in_the_perfect_film": "Ga at 1.92 Å (4 O), Ga at 2.13 Å (6 O), In at 2.30 Å (6 O), In at 2.37 Å (5 O)", "moved_from_there_Å": 0.62, "initial-state_shift_in_r²SCAN_eV": -0.46, "of_which_the_change_from_the_perfect_film_eV": -0.89, "shift_with_the_hole_eV": {"r²SCAN": -0.45, "LAK": -0.44, "HSE06": -0.45}}, {"line": "In 3d of atom 3", "is": "the nearest metal to an H on metal", "neighbours": "O at 2.13, 2.16, 2.18 and 2.19 Å; H at 1.78 Å; nearest metal Zn at 3.13 Å", "from_the_defect_Å": 1.78, "in_the_perfect_film": "O at 2.05, 2.11, 2.14, 2.14 and 2.37 Å; nearest metal Ga at 3.15 Å", "moved_from_there_Å": 0.37, "initial-state_shift_in_r²SCAN_eV": -0.08, "of_which_the_change_from_the_perfect_film_eV": -0.51, "shift_with_the_hole_eV": {"r²SCAN": -0.24, "LAK": -0.24, "HSE06": -0.28}}], "other_atoms_within_4_Å": {"columns": "the atom (and its neighbours), its distance from the defect in Å, its initial-state shift in r²SCAN, and the change in that from the perfect film, in eV", "rows": ["Zn 56 (4 O) 2.47 0.07 0.32", "O 127 (InGaZn) 2.49 -0.29 0.20", "O 116 (InGa2) 2.70 -0.31 -0.59", "O 118 (InGaZn) 2.86 -0.31 -0.58", "Ga 27 (4 O) 2.93 -0.28 -0.13", "O 108 (In2Ga2) 2.99 0.38 -0.34", "In 13 (6 O) 3.10 -0.04 -0.16", "Ga 34 (4 O) 3.11 -0.34 -0.24", "O 148 (InGaZn) 3.15 0.11 -0.02", "O 82 (In3Ga) 3.21 0.27 -0.21", "Ga 33 (4 O) 3.23 0.02 -0.04", "O 100 (In2Ga) 3.26 0.09 0.16", "O 154 (InGaZn) 3.33 -0.53 -0.14", "O 139 (Ga2Zn) 3.51 -0.08 0.03", "In 16 (5 O) 3.53 -0.04 -0.04", "O 147 (InGaZn2) 3.58 0.20 -0.27", "O 99 (InGaZn2) 3.75 0.39 0.04", "Ga 32 (6 O) 3.77 -0.18 -0.23", "In 11 (5 O) 3.80 0.43 -0.27", "Ga 44 (5 O) 3.80 -0.18 0.06", "O 120 (In2Ga) 3.90 -0.49 -0.10", "O 86 (In3Ga) 3.97 -0.15 -0.19"]}, "initial-state_shifts_in_r²SCAN_of_the_cell's_96_O": {"mean_change_from_the_perfect_film_of_the_14_within_4_Å_eV": -0.21, "greatest_eV": {"here": 0.96, "at_the_same_sites_in_the_perfect_film": 0.91}, "number_over_+0.8_eV": {"here": 2, "at_the_same_sites_in_the_perfect_film": 2}}, "rough_addition_to_the_shifts_beside_the_defect_if_it_were_alone,_with_no_background_or_free_carriers,_as_a_point_charge_in_the_film's_calculated_static_permittivity_eV": -0.2, "mean_seconds_for_one_hole_on_16_vCPUs,_with_the_last_two_starting_from_r²SCAN's_orbitals": {"the start in PBEsol": 352, "r²SCAN": 482, "LAK": 594, "HSE06": 2986}, "run_times": ["r²SCAN ground state, with core levels and field gradients, in VASP, 2 runs (168 to 169 atoms): 491 to 799 s each on 16 vCPUs (AMD EPYC).", "single points with a core hole in r²SCAN, then LAK, then HSE06, in VASP, 2 runs (169 atoms): 4,261 to 4,569 s each on 16 vCPUs (AMD EPYC, Intel Xeon).", "LAK ground state, with core levels and field gradients, in VASP (169 atoms): 1,004 s on 16 vCPUs (Intel Xeon).", "HSE06 ground state, with core levels and field gradients, in VASP (169 atoms): 3,421 s on 16 vCPUs (Intel Xeon)."]}